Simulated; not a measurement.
{"formula": "CsSbS2", "space_group": "P2_1/c", "property": "relaxed structure and ground state", "method": {"name": "rVV10", "program": "VASP 6.6.1", "in_general": "The crystal is relaxed with density functional theory in VASP, a plane-wave PAW code, using rVV10, a nonlocal van der Waals functional, with spin. DFT starts from a learned potential's guess (PET-MAD or PET-OMat) where that lies near the starting structure, and from the starting structure too where the guess goes far. A few collinear magnetic orders are tried wherever a moment survives, and the relaxation keeps the starting symmetry unless such an order lowers it. All this is at 0 K, for perfectly ordered crystals, without zero-point energy, spin–orbit coupling or a Hubbard U. VASP gives the energies, forces and stresses, and our own optimiser moves the atoms and the cell, with the stress corrected for the finite cutoff."}, "structure": {"cell": {"a": 7.681, "b": 9.742, "c": 7.183, "beta": 101.49}, "sites": [["Cs", "4e", 0.1498, 0.0701, 0.2869], ["Sb", "4e", 0.4045, 0.663, 0.349], ["S", "4e", 0.1855, 0.7471, 0.5392], ["S", "4e", 0.3127, 0.076, 0.8007]], "relaxed_in": "rVV10", "starting_structure": "a measured one from the Crystallography Open Database", "before_relaxation": {"space_group": "P2_1/c", "cell": {"a": 7.715, "b": 9.784, "c": 7.059, "beta": 101.44}, "sites": [["Cs", "4e", 0.1556, 0.0738, 0.2877], ["Sb", "4e", 0.3987, 0.6651, 0.3505], ["S", "4e", 0.1885, 0.7451, 0.5447], ["S", "4e", 0.3118, 0.0662, 0.8022]]}}, "values": {"volume_Å3_per_atom": 32.92, "density_g_per_cm3": 4.02, "formation_energy_eV_per_atom": -0.815, "band_gap_eV": 1.7, "least_direct_gap_eV": 1.87, "magnetic_order": "none"}, "measured": ["Measured at an unlisted temperature: a = 7.715 Å, b = 9.784 Å, c = 7.059 Å and β = 101.44° (Doklady Akademii Nauk SSSR 251, 603, 1980; COD 1530125). The relaxed volume is 0.9% larger. In the measured cell, the relaxed fractional coordinates put every atom within 0.10 Å of its measured place."], "notes_on_the_results": {"notes": ["Relaxed CsSbS₂: space group P2_1/c, 16 atoms in the primitive cell, 32.92 Å³ per atom, 4.02 g/cm³", "Neighbours: Cs has 8 S at 3.56 to 3.94 Å and 1 Sb at 3.85 Å [1 more S at 4.53 Å]. Sb has 4 S (3 at 2.44 to 2.66 and 1 at 3.10 Å) [SbS₄, with angles of 88 to 175°; 1 more S at 3.64 Å]. S1 has 2 Sb at 2.51 and 2.66 Å (101° apart) and 4 Cs (2 at 3.56, 1 at 3.60 and 1 at 3.61 Å). S2 has 2 Sb at 2.44 and 3.10 Å (91° apart) and 4 Cs at 3.65 to 3.94 Å. The shortest Sb–Sb distance is 3.96 Å.", "Formation energy: −0.815 eV per atom, from bcc Cs (space group Im-3m), rhombohedral Sb (space group R-3m) and orthorhombic S₈ (space group Fddd).", "Magnetism: no moments survive from a start with parallel spins.", "Band gap (rVV10): 1.70 eV, indirect, from a point near k = (0.07, 0, 0.34) to a point near k = (0.38, 0, 0). The least direct gap is 1.87 eV, at the zone-boundary point k = (0.5, 0, 0). Here k is in the reciprocal axes of the conventional cell."]}, "run_times": {"this_calculation": ["VASP, rVV10 single point, 2 runs (16 atoms): 92 s (8 k-points, spin-polarised, light settings) and 2.6 min (40 k-points) on 32 vCPUs (AMD EPYC).", "The learned potential PET-OMat, finite-difference Hessian to precondition DFT's relaxation (16 atoms): 10 s on 4 vCPUs (AMD EPYC).", "VASP, rVV10 relaxation (16 atoms, 8 k-points, 7 steps): 6.5 min on 32 vCPUs (AMD EPYC).", "VASP, rVV10 single point with band energies (16 atoms, 20 k-points, bands at 135 k-points): 9.1 min on 32 vCPUs (AMD EPYC).", "Together these used 11 vCPU-hours."]}}